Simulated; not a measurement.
{"formula": "TaTiAlC", "space_group": "P6_3/mmc", "property": "random alloy", "of": {"alloy": "(Ta1-xTix)2AlC", "x": 0.5}, "method": {"name": "r²SCAN on a special quasirandom cell of 64 atoms, at 0 K and without the entropy of mixing", "program": "The DFT code, and icet 4.0 for the arrangement", "known_error": "We have no test on such alloys, and in our tests on eight alloys of two metals, the mixing energy missed the measured or fitted one by 17 meV per atom on average, and by 48 in Cu–Au."}, "notes": ["Neither end member was found to have moments, and the cell was calculated without spin.", "The distances are means over each shared site's 3 nearest atoms.", "The formation energy is relative to ω-Ti (lower in r²SCAN than its usual form), bcc Ta, fcc Al and graphite."], "values": {"mixing_energy_meV_per_atom": -33.9, "interaction_parameter_eV_per_shared_site": -0.271, "formation_energy_eV_per_atom": -0.727, "density_g_per_cm3": 7.93, "volume_Å3_per_atom": 14.02, "volume_above_vegards_law_percent": -0.2, "mean_nearest_neighbour_distances_Å": {"Ta–C": 2.16, "Ti–C": 2.12}}, "structure": {"cell": {"a": 3.065, "c": 13.794}, "sites": [[{"Ta": 0.5, "Ti": 0.5}, "4f", "1/3", "2/3", 0.5873], ["Al", "2c", "1/3", "2/3", 0.25], ["C", "2a", 0, 0, 0]], "relaxed_in": "r²SCAN", "starting_structure": "one between the relaxed Ta2AlC and Ti2AlC, both begun in the structure of Ta2AlC, which is a calculated one from the Materials Project"}, "ground_state": {"method": "r²SCAN", "program": "dft", "energy_above_hull_meV_per_atom": 7}, "notes_on_the_results": {"notes": ["Among measured and predicted phases the hull is of TiTaAlC (P6_3mc), and lies 41 meV per atom below the end members in this structure, from which the mixing energy is taken.", "The mixing energy takes the end members on the cell's own k-points, and would be −33.9 meV per atom with them on their usual meshes. In our tests on small cells of metals, the k-points left errors of up to 4 meV per atom in the mixing energy.", "The structure is the supercell's average, in Ta2AlC's symmetry, and the atoms lie up to 0.05 Å from its sites. A learned potential took the relaxation's first steps, and DFT finished it.", "The crystal lies 7 meV per atom above another structure of this formula, one from OQMD in space group P6_3mc. That structure has a formation energy of −0.733 eV per atom and 14.0 Å³ per atom, and is listed with 8 atoms in its primitive cell. On its own mesh of k-points, that structure's gap is zero in r²SCAN."]}, "run_times": {"this_property": ["r²SCAN single point, 5 runs (8 atoms): from 3 s (128 k-points, spin-polarised) to 11 s (432 k-points, spin-polarised, light settings) on 4 vCPUs, summing to 29 s.", "r²SCAN relaxation, 2 runs (8 atoms): 10 s (432 k-points, 5 steps) and 12 s (1,024 k-points, 4 steps) on 4 vCPUs.", "r²SCAN single point with band energies (8 atoms, 507 k-points, bands at 164 k-points): 13 s on 4 vCPUs (Intel Xeon 6975P-C).", "r²SCAN single point with density of states (8 atoms, 300 k-points, 2,400-point k-mesh for the density of states): 21 s on 4 vCPUs (Intel Xeon).", "r²SCAN+SOC single point with density of states (8 atoms, 300 k-points, 2,400-point k-mesh for the density of states): 10 s on 16 vCPUs (AMD EPYC).", "The learned potential PET-MAD, first guess at the structure, which DFT may not use (8 atoms): 12 s on 4 vCPUs (AMD EPYC).", "r²SCAN single point, 5 runs (8 atoms): from 6 s (432 k-points, light settings) to 12 s (1,024 k-points) on 4 vCPUs (Intel Xeon), summing to 48 s.", "r²SCAN single point, 3 runs: from 11 s (8 atoms, 864 k-points) to 3.4 min (64 atoms, 108 k-points) on 16 vCPUs, summing to 3.9 min.", "r²SCAN relaxation (8 atoms, 432 k-points, 5 steps): 11 s on 4 vCPUs (Intel Xeon).", "r²SCAN relaxation (64 atoms, 60 k-points, 4 steps): 3.1 min on 16 vCPUs (Intel Xeon).", "r²SCAN single point with band energies (8 atoms, 507 k-points, bands at 164 k-points): 15 s on 4 vCPUs (Intel Xeon).", "The learned potential PET-MAD, relaxations of the shaken end members, with the choice of their supercell (64 atoms): 26 s on 4 vCPUs (AMD EPYC).", "icet and the learned potential PET-MAD, search for a special quasirandom structure, and its relaxation to start DFT from (64 atoms): 31 s on 4 vCPUs (AMD EPYC).", "Together these used 2.2 vCPU-hours.", "Of these, the runs added for a random alloy's supercell (methods run: r²SCAN, a learned potential) used 2.1 vCPU-hours.", "A calculation may also rest on runs that weren't added for it.", "Its runs, timed or not, include those on its pure end members."]}}